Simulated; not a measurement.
{"formula": "C4H2Cl2N2", "space_group": "P2_1/c", "property": "band gap", "method": {"name": "HSE06, without phonons or spin–orbit coupling, but for the values that name the coupling", "program": "dft", "known_error": "In our tests on crystals of molecules or rare-gas atoms, HSE06's gap was 2 to 4.6 eV narrower than our G₀W₀'s and 3.8 narrower than one measured band gap, though 0.3 above one edge of absorption."}, "notes": ["HSE06's band edges were sought on its k-mesh, at points where the ground state's bands lie at or near their edges, and where its own levels pointed to a narrower gap. So a place that symmetry doesn't fix is usually taken from those bands, and is only rough.", "Coordinates of k are in the reciprocal axes of the conventional cell."], "structure": {"cell": {"a": 7.415, "b": 10.594, "c": 6.897, "beta": 90.76}, "sites": [["C", "4e", 0.0429, 0.1463, 0.2502], ["C", "4e", 0.1012, 0.0252, 0.2949], ["C", "4e", 0.2713, 0.0174, 0.3801], ["C", "4e", 0.3016, 0.2276, 0.3621], ["H", "4e", 0.0186, 0.5574, 0.767], ["H", "4e", 0.3295, 0.5722, 0.9242], ["N", "4e", 0.1409, 0.2511, 0.782], ["N", "4e", 0.3742, 0.1192, 0.4141], ["Cl", "4e", 0.1691, 0.6692, 0.3501], ["Cl", "4e", 0.431, 0.139, 0.9062]], "relaxed_in": "r²SCAN+rVV10", "starting_structure": "a measured one from the Crystallography Open Database"}, "values": {"band_gap_eV": 4.89, "gap_type": "direct", "valence_top_at": "near k = (0, 0, 0.33)", "conduction_bottom_at": "near k = (0, 0, 0.33)", "least_direct_gap_eV": 4.89, "band_gap_with_spin_orbit_eV": 4.89}, "ground_state": {"method": "r²SCAN+rVV10", "program": "dft", "energy_above_hull_meV_per_atom": 240, "band_gap_eV": 3.91, "magnetic_order": "none"}, "notes_on_the_results": {"notes": ["Spin–orbit coupling doesn't change the gap in r²SCAN on this structure, and so is taken not to change HSE06's.", "The remaining notes are on the crystal's structure and ground state.", "Its volume ends 7% smaller than in the measured structure from which it began. The calculation leaves out thermal and zero-point expansion."]}, "run_times": {"this_property": ["HSE06 single point with band energies (40 atoms, 12 k-points, bands at 9 k-points): 32 s on 16 vCPUs (AMD EPYC).", "r²SCAN single point, 2 runs (40 atoms): 7 s (24 k-points) and 12 s (72 k-points) on 16 vCPUs (AMD EPYC).", "r²SCAN single point with band energies, 3 runs (40 atoms, 24 k-points): from 13 s (bands at 40 k-points) to 16 s (bands at 58 k-points) on 16 vCPUs (AMD EPYC), summing to 42 s.", "r²SCAN+SOC single point with band energies (40 atoms, 24 k-points, with a search for the band edges over many further k-points): 29 s on 16 vCPUs (AMD EPYC).", "Together these used 33 vCPU-minutes.", "Of these, the runs added for a study of the band edges with spin–orbit coupling (methods run: r²SCAN, r²SCAN+SOC) used 24 vCPU-minutes.", "A calculation may also rest on runs that weren't added for it."]}}